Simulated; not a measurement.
{"formula": "HfO2", "space_group": "P4_2/nmc", "property": "a dopant's or impurity's charge states, levels and formation energy", "of": {"defect": "interstitial Mg"}, "series": ["Guests between the atoms in HfO2 (P4_2/nmc)", "Mg between the atoms in different crystals"], "results": {"r²SCAN": {"method": {"name": "r²SCAN supercell at one k-point, searched from several starting structures in PBEsol, corrected for its size, and set against HSE06's band edges", "program": "VASP 6.6.1 for the supercells and the alignment of the band edges, and our DFT code for the host's permittivities, gap in HSE06 and competing phases, with our own scripts for the search, the relaxations and the size correction", "known_error": "As it's run here, against 10 measured levels of interstitials (all in Si or Ge), this method was 0.08 eV off on average, or 7% of the gap (18% at worst), where guessing mid-gap is 27% off. Any that it didn't find in the gap (2) count as at its edge. That passed our mark. The tests of the method as it's run here weren't blind: the calculation, and our rules for which values count, were refined after results on those cases had been seen, though nothing was fitted to them. Formation energies were checked only for 8 interstitial 3d metals in Si, and were 0.43 eV (16%) from measured ones on average, and mostly too low.", "formation_energies": "They are VASP's, and aren't shifted to our DFT code's, since no repeat in that code gave one. Only one of the host's elements is set by our DFT code's formation energy of the host. VASP's PAW files here are lighter, and on 247 binary compounds such files' formation energies differed from our DFT code's by 2% on average, but by up to 0.6 eV an ion in oxides."}, "values": {"stable_charges": null, "transition_levels": null, "formation_energy_with_fermi_level_at_valence_band_top_eV": null, "formation_energy_with_fermi_level_in_mid_gap_eV": null}}, "HSE06": {"method": {"name": "HSE06 supercell at one k-point, with the atoms relaxed from where r²SCAN left them after a search in PBEsol, and corrected for its size", "program": "Our DFT code, after the semilocal runs in VASP 6.6.1, with our own scripts for the search, the relaxations and the size correction", "known_error": "As it's run here, against 9 measured levels of interstitials (all in Si or Ge), this method was 0.13 eV off on average, or 12% of the gap (28% at worst), where guessing mid-gap is 26% off. Any that it didn't find in the gap (2) count as at its edge. That missed our pass mark, since it lacked over a fifth of the levels. It gave no value for 1 more. The tests of the method as it's run here weren't blind: the calculation, and our rules for which values count, were refined after results on those cases had been seen, though nothing was fitted to them."}, "values": {"stable_charges": null, "transition_levels": null}}, "DD-RSH-CAM": {"method": {"name": "DD-RSH-CAM supercell at one k-point, with the atoms relaxed from where r²SCAN left them after a search in PBEsol, and corrected for its size", "program": "Our DFT code, after the semilocal runs in VASP 6.6.1, with our own scripts for the search, the relaxations and the size correction", "known_error": "As it's run here, against 9 measured levels of interstitials (all in Si or Ge), this method was 0.23 eV off on average, or 20% of the gap (54% at worst), and mostly too high, where guessing mid-gap is 26% off. Any that it didn't find in the gap (2) count as at its edge. That missed our pass mark, since it lacked over a fifth of the levels. It gave no value for 1 more. The tests of the method as it's run here weren't blind: the calculation, and our rules for which values count, were refined after results on those cases had been seen, though nothing was fitted to them."}, "values": {"stable_charges": null, "transition_levels": null}}}, "agreement": "No functional gave this defect settled charges or levels, so there are none to compare.", "explaining_quantities": {"about": "These are for the first supercell, and the charges that came out stable, except those whose energy is only an estimate. Each functional relaxes from the last one's structure, and stops once it's predicted to gain under 8 meV more (16 in r²SCAN, after its first step), so distances may be a few hundredths of an Å off its own minimum, or still the last one's. One k-point can split bonds that should be equal, by as much as 6% for a soft centre in a narrow gap, and so a splitting of that size doesn't show a real distortion. A guest's move off its site may be false too. Orbitals are Kohn–Sham ones at the supercell's one k-point, which misses the band edges, and count from that functional's own valence-band top with no correction for the cell's charge, so they aren't transition levels. The nearest atoms needn't all be bonded.", "host_band_edges_on_r²SCAN's_structure_with_the_mean_potentials_aligned": {"r²SCAN": {"valence_band_top_eV": 0.0, "conduction_band_bottom_eV": 5.25}, "HSE06": {"valence_band_top_eV": -0.68, "conduction_band_bottom_eV": 5.68}}, "r²SCAN": {"moments_and_shares": "within VASP's atomic spheres", "by_charge": {"+2": {"is_settled": false, "nearest_atoms_Å": {"O": [1.99, 1.99, 2.0, 2.0, 2.08, 2.09]}, "largest_move_of_a_host_atom_Å": 0.49, "the_cell's_moment_μB": 0, "highest_filled_orbital": {"eV": -0.04, "percent_on_the_guest": 0}, "lowest_empty_orbital": {"eV": 5.28, "percent_on_the_guest": 0}}, "0": {"is_settled": false, "nearest_atoms_Å": {"O": [1.96, 1.97, 1.97, 2.01, 2.06, 2.06]}, "largest_move_of_a_host_atom_Å": 0.59, "the_cell's_moment_μB": 0, "highest_filled_orbital": {"eV": 3.73, "percent_on_the_guest": 0}, "lowest_empty_orbital": {"eV": 5.18, "percent_on_the_guest": 0}}}}, "HSE06": {"moments_and_shares": "Hirshfeld's and Voronoi's, in our DFT code", "by_charge": {"+2": {"is_settled": false, "nearest_atoms_Å": {"O": [1.99, 2.0, 2.0, 2.0, 2.07, 2.08]}, "largest_move_of_a_host_atom_Å": 0.48, "the_cell's_moment_μB": 0, "highest_filled_orbital": {"eV": -0.06, "percent_on_the_guest": 0}, "lowest_empty_orbital": {"eV": 6.41, "percent_on_the_guest": 1}}, "0": {"is_settled": false, "nearest_atoms_Å": {"O": [1.96, 1.97, 1.98, 2.01, 2.05, 2.05]}, "largest_move_of_a_host_atom_Å": 0.58, "the_cell's_moment_μB": 0, "highest_filled_orbital": {"eV": 4.27, "percent_on_the_guest": 0}, "lowest_empty_orbital": {"eV": 6.31, "percent_on_the_guest": 1}}}}, "DD-RSH-CAM": {"moments_and_shares": "Hirshfeld's and Voronoi's, in our DFT code", "by_charge": {"+2": {"is_settled": false, "nearest_atoms_Å": {"O": [1.98, 1.99, 1.99, 1.99, 2.06, 2.07]}, "largest_move_of_a_host_atom_Å": 0.48, "the_cell's_moment_μB": 0, "highest_filled_orbital": {"eV": -0.07, "percent_on_the_guest": 0}, "lowest_empty_orbital": {"eV": 7.43, "percent_on_the_guest": 1}}, "0": {"is_settled": false, "nearest_atoms_Å": {"O": [1.95, 1.96, 1.97, 2.01, 2.04, 2.05]}, "largest_move_of_a_host_atom_Å": 0.58, "the_cell's_moment_μB": 0, "highest_filled_orbital": {"eV": 4.65, "percent_on_the_guest": 0}, "lowest_empty_orbital": {"eV": 7.34, "percent_on_the_guest": 1}}}}}, "structure": {"host": {"relaxed_in": "r²SCAN", "relaxed_by": "our DFT code", "origin_choice": 2, "cell": {"a": 3.576, "c": 5.202}, "sites": [["Hf", "2a", 0.75, 0.25, 0.75], ["O", "4d", 0.25, 0.25, 0.0538]], "starting_structure": "a calculated one from the Materials Project"}, "defect_in_r²SCAN": {"supercell_vectors_Å": [[3.576, 7.153, -5.202], [3.576, 7.153, 5.202], [7.153, -3.576, -5.202]], "the_16_nearest_atoms_from_the_guest_by_charge_Å": {"+2, not settled": [["O", 0.02, 1.56, 1.23], ["O", -0.03, -1.57, 1.22], ["O", -1.95, 0.02, -0.45], ["O", 1.95, 0.0, -0.45], ["O", -0.03, -1.57, -1.35], ["O", 0.04, 1.59, -1.35], ["Hf", 0.0, 0.01, -2.67], ["Hf", -1.95, -1.89, 0.46], ["Hf", 1.93, 1.91, 0.44], ["Hf", 2.0, -1.84, 0.55], ["O", 1.84, -0.11, 2.08], ["O", -1.84, 0.08, 2.08], ["Hf", -2.0, 1.86, 0.55], ["Hf", 0.0, 0.01, 3.06], ["O", -1.89, -0.1, -3.26], ["O", 1.9, 0.1, -3.27]], "0, not settled": [["O", -1.51, 0.02, -1.25], ["O", -0.03, -1.93, 0.42], ["O", 1.51, -0.02, -1.27], ["O", 0.05, 1.98, 0.35], ["O", -1.52, 0.26, 1.36], ["O", 1.6, -0.02, 1.3], ["Hf", 0.02, 0.03, 2.66], ["Hf", -1.87, 1.92, -0.51], ["Hf", 1.91, -1.92, -0.53], ["Hf", 1.87, 2.03, -0.7], ["O", -0.03, -1.9, -2.14], ["Hf", -1.85, -2.14, -0.65], ["O", 0.16, 1.88, -2.21], ["Hf", -0.03, -0.02, -3.05], ["O", 0.22, -1.85, 3.17], ["O", -3.35, -1.49, 0.65]]}}}, "notes": {"on all the methods": ["Charges from +2 to −2 were calculated, in a supercell of 60 atoms whose images lie 9.5 Å apart. There, at one mean-value k-point, away from Γ, VASP relaxed ten defect structures with PBEsol, and then, with r²SCAN, the best at each charge that the defect held. A relaxation stops, often at its first step in the second functional, once it is predicted to gain under 4 meV more in the first or 8 meV in the second (16 after its first step), and that gain is counted. One that runs out of steps may have up to 50 meV left. The size correction (after Kumagai and Oba) uses a static permittivity of 17 to 175 by axis.", "At a charge of −1 and −2 at least one starting structure didn't settle, or moved atoms too far out for this cell, and is left out.", "Only its likeliest places were calculated, so a lower one may have been missed.", "A guest that takes a host atom's site, and leaves that atom between the others, can count as this defect too, but the search often misses such forms. The values aren't compared with those of the two as separate defects, which may cost less.", "Only the nearest neighbours are listed, so longer bonds may be left out.", "Every value leaves out spin–orbit coupling, which in r²SCAN hardly changes the host's gap.", "The host was relaxed with its symmetry kept. On a coarser k-mesh that both codes took, VASP's gap with the supercell's PAW files differs from our DFT code's in HSE06 by −0.059 eV (−0.9%), and in DD-RSH-CAM by −0.156 eV (−2.1%). The conduction-band bottom is set by our DFT code's gap, so depths below it from VASP's cells would change by as much against VASP's own.", "DD-RSH-CAM's share of exact exchange comes from the electronic permittivity in r²SCAN, and wasn't made self-consistent. Fitted to the screening in the random-phase approximation on r²SCAN's bands, its inverse range is 1.53 Å⁻¹.", "The search can miss a lower structure. In the quickest 59 settled defects of a random sample, twelve further random starting structures at each charge that they held lowered the least energy at some Fermi level by over 0.1 eV in 8, in r²SCAN's first supercell, and by up to 1.3 eV (26% of that gap). This record's search had no such random structures.", "To scale any error here, 0.1 eV is 1.6% of this crystal's gap in HSE06. The tests and other runs of ours that the methods' notes cite mostly used earlier builds of the programs."], "on r²SCAN": ["The band edges are HSE06's, by our DFT code, 6.4 eV apart, with the top placed by VASP. Aligned by the mean electrostatic potential, HSE06's valence-band top lies 0.68 eV below r²SCAN's, and its conduction-band bottom 0.43 eV above r²SCAN's, whose gap is 5.25 eV with the supercell's settings. Unless it is said below, a deep level stays put while those edges move, so its depth changes by that edge's shift.", "The defect's levels aren't settled, since at a charge of −1 and −2 a rearrangement reached the far half of the cell. Started from the same rearrangement, the perfect supercell gains nothing that matters in PBEsol, so the rearrangement is the defect's own, and reaches too far for this cell.", "The study goes on without counting those runs of the defect, so none of the numbers below is settled. That leaves no calculated state at a charge of −1 and −2, though one there may be stable. It may lie far lower, so any formation energy below may be far too high, and any charge beyond those that were calculated is a guess. As the Fermi level rises through the gap, the defect's charge goes from +2 to 0. (+2/0) lies 5.33 eV above the valence-band top and 1.03 eV below the conduction-band bottom. It takes more than one electron at once, but there the charge +1 lies 0.05 eV higher with its electron self-trapped (and its self-interaction taken out), so near that a negative U isn't shown.", "At a charge of +2, it has 6 O at 1.99 to 2.09 Å. At a charge of 0, it has 6 O at 1.96 to 2.06 Å.", "Formation energy, not settled: 0.58 eV with the Fermi level in mid-gap (−5.79 eV at the valence-band top and 4.87 eV at the conduction-band bottom), under the conditions of growth that favour the defect most, with a chemical potential, counted from the element at 0 K, of −0.36 eV for Mg, in equilibrium with solid Hf₃O (structure by analogy) and solid MgO from the Materials Project. Where the energy is below zero, the defect would form until it had moved the Fermi level.", "At a charge of +1 the defect can capture a hole from the valence-band top, which frees 5.38 eV. Its luminescence isn't settled, since its levels aren't, so these numbers are only for information. The atoms then move, by 6.1 amu^½ Å in mass-weighted distance, and give 1.30 eV to phonons, so the emission peaks at 4.09 eV. Of that relaxation, 0.46 eV is the correction for the cell's size, mostly for the ions' polarisation beyond it. The motion and its forces are only those within the cell. By the forces that set off that motion, the phonons' mean energy is 58 meV, and so the Huang–Rhys factor is 22. That makes the band 0.64 eV wide at half its height in the cold, and 0.72 eV at 300 K. The two states' parabolas cross 3.2 eV up, which is the classical barrier to capture without light. Any error in HSE06's gap passes into these energies. This capture is at the level (+2/+1), 5.38 eV above the valence-band top and 0.98 eV below the conduction-band bottom. That isn't among the levels above, since the state at a charge of +1 misses being stable by 0.05 eV where it comes nearest. In that state the electron traps itself. 63% of its orbital is on one Hf. The Hf's 8 bonds to O, of 1.99 to 2.95 Å, lengthen by between 0.02 and 0.11 Å.", "These further numbers aren't settled. States at a charge of −1 and −2 aren't counted, since a rearrangement reached the far half of the cell. If they are counted, then by r²SCAN's own states, at +2, +1, 0, −1 and −2, without the trapped one, (+2/−1) lies 1.06 eV below the conduction-band bottom, and (−1/−2) lies 0.67 eV below the conduction-band bottom.", "The chemical potentials rest on energies at 0 K in r²SCAN, by our DFT code, of the elements, the host and any competing phases, each relaxed within its symmetry and searched for lower magnetic states in small cells. Those phases were picked from lists of known and predicted crystals by earlier calculations and learned potentials' estimates, so one may have been missed. Unmeasured cells that seem to be only the host with a little of the guest weren't counted.", "The potentials depend on a compound of which our lists have no measured structure. If it isn't really so stable, the defect would usually cost less."], "on HSE06": ["The defect's levels aren't settled, since at a charge of −1 and −2 a rearrangement reached the far half of the cell. Started from the same rearrangement, the perfect supercell gains nothing that matters in PBEsol, so the rearrangement is the defect's own, and reaches too far for this cell. The study goes on without counting those runs of the defect, so none of the numbers below is settled. That leaves no calculated state at a charge of −1 and −2, though one there may be stable. It may lie far lower, so any formation energy below may be far too high, and any charge beyond those that were calculated is a guess.", "Our DFT code then relaxed the perfect cell and six of the defect's structures in HSE06, on the same lattice. The perfect cell's atoms moved by up to 0.02 Å, which gained 0.04 eV, and the defect's structures were given the same moves beforehand. The valence-band top and the gap of 6.33 eV are HSE06's by our DFT code for the crystal's own cell, whose atoms were relaxed likewise, but on a k-mesh and with its symmetry kept. That narrowed the gap by 0.03 eV.", "At each structure's end our DFT code searched for a lower electronic state, with the net spin free. The atoms were held in that search, so it can miss a state that is lower only once they have moved. For the states that count it found none more than 0.03 eV lower.", "As the Fermi level rises through the gap, the defect's charge goes from +2 to 0. (+2/0) lies 5.43 eV above the valence-band top and 0.90 eV below the conduction-band bottom. It takes more than one electron at once (negative U), and there the charge +1 lies 0.15 eV higher.", "Counting from the valence-band top, the study from r²SCAN's energies, in HSE06's gap of 6.37 eV on r²SCAN's structure, has (+2/0) at 5.33 eV.", "At a charge of +2, it has 6 O at 1.99 to 2.08 Å. At a charge of 0, it has 6 O at 1.96 to 2.05 Å.", "The defect's own relaxation in HSE06 gained 0.02 eV at +2, 0.03 eV at +1 and 0.04 eV at 0.", "At a charge of 0 the defect can capture a hole from the valence-band top, which frees 5.29 eV. Its luminescence isn't settled, since its levels aren't, so these numbers are only for information. The atoms then move, by 7.9 amu^½ Å in mass-weighted distance, and give 1.01 eV to phonons, so the emission peaks at 4.28 eV. Of that relaxation, 0.24 eV is the correction for the cell's size, mostly for the ions' polarisation beyond it. The motion and its forces are only those within the cell. By the forces that set off that motion, the phonons' mean energy is 53 meV, and so the Huang–Rhys factor is 19. That makes the band 0.54 eV wide at half its height in the cold, and 0.62 eV at 300 K. The two states' parabolas cross 4.5 eV up, which is the classical barrier to capture without light. Any error in HSE06's gap passes into these energies. This capture is at the level (+1/0), 5.29 eV above the valence-band top and 1.05 eV below the conduction-band bottom. That isn't among the levels above, since the state at a charge of +1 misses being stable by 0.15 eV where it comes nearest. In that state, with one unpaired electron and 48% of the atoms' spin on one Hf, it has 6 O at 1.97 to 2.05 Å.", "These further numbers aren't settled. States at a charge of −1 and −2 aren't counted, since a rearrangement reached the far half of the cell before the hybrid's own relaxation. If they are counted, then by HSE06's own states, at +2, +1, 0, −1 and −2, (+2/−1) lies 0.93 eV below the conduction-band bottom, and (−1/−2) lies 0.27 eV below the conduction-band bottom."], "on DD-RSH-CAM": ["The defect's levels aren't settled, since at a charge of −1 and −2 a rearrangement reached the far half of the cell. Started from the same rearrangement, the perfect supercell gains nothing that matters in PBEsol, so the rearrangement is the defect's own, and reaches too far for this cell. The study goes on without counting those runs of the defect, so none of the numbers below is settled. That leaves no calculated state at a charge of −1 and −2, though one there may be stable. It may lie far lower, so any formation energy below may be far too high, and any charge beyond those that were calculated is a guess.", "Our DFT code then relaxed the perfect cell and six of the defect's structures in DD-RSH-CAM, on the same lattice. The perfect cell's atoms moved by up to 0.02 Å, which gained 0.02 eV, and the defect's structures were given the same moves beforehand. The valence-band top and the gap of 7.35 eV are DD-RSH-CAM's by our DFT code for the crystal's own cell, whose atoms were relaxed likewise, but on a k-mesh and with its symmetry kept. That narrowed the gap by 0.01 eV. DD-RSH-CAM's share of exact exchange falls from 100% at short range to 21% at long range, which is the inverse of the crystal's electronic permittivity, and is half way between at 0.3 Å. Where a band edge is made of d levels whose shell isn't full, DD-RSH-CAM's gap can be far too wide: by 1 to 3 eV in the monoxides from MnO to NiO (Liu et al., 2020, J. Phys.: Condens. Matter 32, 015502). In our tests it is 0.7 eV too wide in TiO₂, whose shell is empty, and in LiCoO₂, whose cobalt has no moment, it is 6.5 eV where HSE06 gives 4.2.", "At each structure's end our DFT code searched for a lower electronic state, with the net spin free. The atoms were held in that search, so it can miss a state that is lower only once they have moved. For the states that count it found none more than 0.03 eV lower.", "As the Fermi level rises through the gap, the defect's charge goes from +2 to 0. (+2/0) lies 6.12 eV above the valence-band top and 1.23 eV below the conduction-band bottom. It takes more than one electron at once (negative U), and there the charge +1 lies 0.12 eV higher.", "Counting from the valence-band top, the study from r²SCAN's energies, in HSE06's gap of 6.4 eV, has (+2/0) at 5.33 eV. That puts (+2/0) 1.03 eV below HSE06's conduction-band bottom.", "At a charge of +2, it has 6 O at 1.98 to 2.07 Å. At a charge of 0, it has 6 O at 1.95 to 2.05 Å.", "The defect's own relaxation in DD-RSH-CAM gained 0.02 eV at +2, 0.03 eV at +1 and 0.04 eV at 0.", "At a charge of 0 the defect can capture a hole from the valence-band top, which frees 6.00 eV. Its luminescence isn't settled, since its levels aren't, so these numbers are only for information. The atoms then move, by 7.7 amu^½ Å in mass-weighted distance, and give 1.06 eV to phonons, so the emission peaks at 4.94 eV. Of that relaxation, 0.25 eV is the correction for the cell's size, mostly for the ions' polarisation beyond it. The motion and its forces are only those within the cell. By the forces that set off that motion, the phonons' mean energy is 54 meV, and so the Huang–Rhys factor is 20. That makes the band 0.56 eV wide at half its height in the cold, and 0.64 eV at 300 K. The two states' parabolas cross 5.7 eV up, which is the classical barrier to capture without light. Any error in DD-RSH-CAM's gap passes into these energies. This capture is at the level (+1/0), 6.00 eV above the valence-band top and 1.35 eV below the conduction-band bottom. That isn't among the levels above, since the state at a charge of +1 misses being stable by 0.12 eV where it comes nearest. In that state, with one unpaired electron and 50% of the atoms' spin on one Hf, it has 6 O at 1.97 to 2.05 Å.", "These further numbers aren't settled. States at a charge of −1 and −2 aren't counted, since a rearrangement reached the far half of the cell before the hybrid's own relaxation. If they are counted, then by DD-RSH-CAM's own states, at +2, +1, 0, −1 and −2, (+2/−1) lies 1.25 eV below the conduction-band bottom, and (−1/−2) lies 0.38 eV below the conduction-band bottom."]}, "run_times": ["HSE06 single point, with a search for lower states, in our DFT code (60 atoms): 15 s on one H200.", "HSE06 relaxation, with a search for lower states, in our DFT code (60 atoms): 15 s on one H200.", "HSE06 band edges of the host in our DFT code (6 atoms): 10 s on 16 vCPUs (AMD EPYC).", "HSE06 relaxation of the host's own cell in our DFT code (6 atoms): 26 s on 8 vCPUs (Intel Xeon).", "HSE06 band edges of the host in our DFT code (6 atoms): 33 s on 8 vCPUs (Intel Xeon).", "HSE06 relaxation, with a search for lower states, in our DFT code, 7 runs (61 atoms): 463 to 4,820 s each on 8 vCPUs (AMD EPYC, Intel Xeon).", "DD-RSH-CAM single point, with a search for lower states, in our DFT code (60 atoms): 37 s on one H200.", "DD-RSH-CAM relaxation, with a search for lower states, in our DFT code (60 atoms): 14 s on one H200.", "DD-RSH-CAM band edges of the host in our DFT code (6 atoms): 11 s on 16 vCPUs (AMD EPYC).", "DD-RSH-CAM relaxation of the host's own cell in our DFT code (6 atoms): 35 s on 8 vCPUs (AMD EPYC).", "DD-RSH-CAM band edges of the host in our DFT code (6 atoms): 24 s on 8 vCPUs (AMD EPYC).", "DD-RSH-CAM relaxation, with a search for lower states, in our DFT code, 7 runs (61 atoms): 851 to 4,968 s each on 8 vCPUs (AMD EPYC, Intel Xeon).", "HSE06 single point, with a search for lower states, in our DFT code (61 atoms): 560 s on 8 vCPUs (Intel Xeon).", "DD-RSH-CAM single point, with a search for lower states, in our DFT code (61 atoms): 1,530 s on 8 vCPUs (Intel Xeon)."]}